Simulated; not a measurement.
{"formula": "KNbS2", "space_group": "P6_3/mmc", "property": "Seebeck coefficient against doping and temperature", "of": {"carriers": "electrons"}, "method": {"name": "Boltzmann equation at a constant relaxation time, on r²SCAN's bands with spin–orbit coupling", "program": "The DFT code and BoltzTraP2 26.3.1", "known_error": "In our tests on 18 doped crystals with gaps under 1 eV in r²SCAN, it missed 76 measured coefficients by 24 μV/K in the median, and nine in ten by under 100. Our checks add no k-points between the lines that a note describes, so a value can occasionally be off by several times what they show, above all where many bands cross near an edge, as in a supercell."}, "notes": ["Each mass is that of one parabolic band with as many electrons and the same conductivity or Seebeck coefficient. Those are of the electrons alone, and count the undoped crystal's own among them.", "The values without an axis are for grains of all orientations side by side.", "While one sign of carrier conducts, the coefficient depends on how the relaxation time changes with energy, and not on its length. The second set of values has scattering in proportion to the density of states, which in doped crystals missed measurements by more, nearly always falling short, and sometimes had the wrong sign.", "Doping only moves the Fermi level in the static crystal's bands, which is crude at 10²¹ per cm³. Phonon drag and polarons are left out, and whether the crystal can be so doped or so heated isn't calculated."], "caution": "Some of these results are doubtful; see the notes after them.", "values": {"net_doping_per_cm3": [1e+18, 1e+19, 1e+20, 1e+21], "seebeck_coefficient_microvolt_per_K": {"300 K": [-681, -482, -286, null], "600 K": [-746, -548, -350, -154], "900 K": [-488, -578, -384, -187]}, "seebeck_coefficient_with_scattering_by_density_of_states_microvolt_per_K": {"300 K": [-640, -442, -251, null], "600 K": [-716, -523, -326, -135], "900 K": [332, -496, -360, -164]}, "seebeck_coefficient_by_axis_microvolt_per_K": {"a": {"300 K": [-692, -494, -297, -106], "600 K": [-755, -557, -358, -162], "900 K": [-509, -586, -392, -195]}, "c": {"300 K": [-666, -467, -272, null], "600 K": [-732, -534, -336, null], "900 K": [null, null, null, null]}}, "conductivity_over_relaxation_time_1e18_per_ohm_m_s": {"300 K": [0.032, 0.32, 3.2, 32], "600 K": [0.03, 0.3, 3.0, 29], "900 K": [0.04, 0.28, 2.8, 26]}, "conductivity_over_relaxation_time_by_axis_1e18_per_ohm_m_s": {"a": {"300 K": [0.028, 0.28, 2.8, 30], "600 K": [0.028, 0.28, 2.8, 28], "900 K": [0.038, 0.27, 2.7, 26]}, "c": {"300 K": [0.041, 0.41, 4.1, 36], "600 K": [0.035, 0.35, 3.4, null], "900 K": [null, null, null, null]}}, "undoped_seebeck_coefficient_microvolt_per_K": {"600 K": 95, "900 K": 51}, "undoped_seebeck_coefficient_with_scattering_by_density_of_states_microvolt_per_K": {"600 K": 779, "900 K": 511}, "undoped_seebeck_coefficient_by_axis_microvolt_per_K": {"a": {"600 K": 50, "900 K": 28}, "c": {"600 K": 159, "900 K": null}}, "undoped_conductivity_over_relaxation_time_1e18_per_ohm_m_s": {"600 K": 0.00077, "900 K": 0.032}, "undoped_conductivity_over_relaxation_time_by_axis_1e18_per_ohm_m_s": {"a": {"600 K": 0.00068, "900 K": 0.029}, "c": {"600 K": 0.00096, "900 K": null}}, "undoped_carriers_of_each_sign_per_cm3": {"600 K": 1e+16, "900 K": 4.6e+17}, "fermi_level_above_the_conduction_band_bottom_eV": {"300 K": [-0.14, -0.08, -0.01, 0.08], "600 K": [-0.33, -0.21, -0.09, 0.06], "900 K": [-0.53, -0.36, -0.18, 0.02]}, "conductivity_mass_in_electron_masses": {"300 K": [0.87, 0.87, 0.87, 0.89], "600 K": [0.93, 0.93, 0.93, 0.97], "900 K": [1.0, 1.0, 1.0, 1.1]}, "seebeck_mass_in_electron_masses": {"300 K": [4.3, 4.3, 4.2, null], "600 K": [3.5, 3.5, 3.5, 3.2], "900 K": [3.1, 3.1, 3.1, 2.9]}, "highest_power_factor_over_relaxation_time_1e10_W_per_m_K2_s": {"300 K": null, "600 K": 70, "900 K": 92}, "doping_at_that_power_factor_per_cm3": {"300 K": null, "600 K": 8e+20, "900 K": 1e+21}, "seebeck_coefficient_at_that_power_factor_microvolt_per_K": {"300 K": null, "600 K": -173, "900 K": -187}, "gap_of_these_bands_eV": 0.98}, "structure": {"cell": {"a": 3.463, "c": 15.542}, "sites": [["K", "2a", 0, 0, 0], ["Nb", "2b", 0, 0, 0.25], ["S", "4f", "1/3", "2/3", 0.1512]], "relaxed_in": "r²SCAN", "starting_structure": "a calculated one from the Materials Project"}, "ground_state": {"method": "r²SCAN", "program": "dft", "energy_above_hull_meV_per_atom": 0, "magnetic_order": "none"}, "notes_on_the_results": {"notes": ["The undoped crystal's own electrons and holes change the coefficient by 10 μV/K or more up to 10¹⁸ per cm³ at 900 K, and the second set's often at heavier doping and lower temperature too. Those values hang on the gap, and on giving electrons and holes the same relaxation time. r²SCAN usually makes a gap too narrow. HSE06 gives these bands a gap of 1.29 eV.", "The bands have a gap of 0.98 eV, against a gap of 0.99 eV without spin–orbit coupling.", "The sums count the calculated bands' states within 1.2 eV of the band edges, with BoltzTraP2's limit on the Fermi function's argument (fd._FD_XMAX) set to 60. For the second set, our script finds the mean squared velocity at each energy in bins of 0.005 meV, on up to eight randomly shifted k-meshes.", "BoltzTraP2 interpolated the bands from 238 k-points that symmetry leaves distinct, and misses further points near the edges by about 1 meV. The crystal's lattice planes lie up to 15.5 Å apart, so each k-point near a band edge was put on a line of 12 across the zone, at right angles to those planes. As a check, the sums were repeated with lines of half as many, and with a Fourier series that is smoother from one line to the next, each time with other random shifts. That changes the given tables of Seebeck coefficients and conductivities by 5% or less, with a coefficient's size taken as at least 86 μV/K and at most 500. Any that it changes by over 5%, or doesn't give, is null, as is an axis's coefficient wherever its conductivity is. So is any mass or power factor that rests on one, or itself changes by over 10%, or whose best doping isn't settled.", "The undoped values hang on the gap, and the coefficient above all on the assumption that electrons and holes have the same relaxation time. At 600 K they hold only for a perfect crystal, since a real one's defects can outnumber so few carriers. At 300 K so few carriers cross the gap that they aren't given.", "The highest power factor is sought among the dopings of 10¹⁷ to 10²¹ per cm³ that give the coefficient the carriers' own sign, and leave the Fermi level within 0.5 eV of the gap. At 900 K it is still rising at one of those limits.", "The remaining notes are on the crystal's structure and ground state.", "At its size, the gap in r²SCAN is typically 20 to 40% too narrow, by our tests, and can be under half the real one."]}, "run_times": {"this_property": ["r²SCAN+SOC single point with band energies, 2 runs (8 atoms, 98 k-points): 8 s (bands at 32 k-points) and 13 s (bands at 99 k-points) on 16 vCPUs (AMD EPYC).", "r²SCAN+SOC single point with band energies (8 atoms, 98 k-points, bands at 153 k-points): 3.0 min on 4 vCPUs (Intel Xeon).", "BoltzTraP2, band interpolation and Boltzmann transport, 3 runs (8 atoms, 10 bands): from 16 s (136 irreducible k-points) to 20 s (238 irreducible k-points) on 4 vCPUs (Intel Xeon), summing to 54 s.", "Together these used 21 vCPU-minutes."]}}